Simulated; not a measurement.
{"formula": "MgCd3Te4", "space_group": "Amm2", "property": "Seebeck coefficient against doping and temperature", "of": {"carriers": "electrons"}, "method": {"name": "Boltzmann equation at a constant relaxation time, on r²SCAN's bands with spin–orbit coupling and without rVV10", "program": "The DFT code and BoltzTraP2 26.3.1"}, "notes": ["BoltzTraP2 interpolated the bands from 170 k-points that symmetry leaves distinct, and misses further points near the edges by about 1 meV.", "Each mass is that of one parabolic band with as many electrons and the same conductivity or Seebeck coefficient.", "The values without an axis are for grains of all orientations side by side.", "While one sign of carrier conducts, the coefficient depends on how the relaxation time changes with energy, and not on its length. The second set of values has scattering in proportion to the density of states, which in doped crystals missed measurements by more, nearly always falling short, and sometimes had the wrong sign.", "The highest power factor is sought among the dopings of 10¹⁷ to 10²¹ per cm³ that give the coefficient the carriers' own sign, and leave the Fermi level within 0.5 eV of the gap.", "Doping only moves the Fermi level in the static crystal's bands, which is crude at 10²¹ per cm³. Phonon drag and polarons are left out, and whether the crystal can be so doped or so heated isn't calculated.", "The remaining notes are on the crystal's structure and ground state.", "The gap in r²SCAN+rVV10 is typically 20 to 30% too narrow, by our tests.", "With spin–orbit coupling a gap in r²SCAN+rVV10 is usually too narrow, so it needn't be nearer the real one than the gap without."], "caution": "Some of these results are doubtful; see the notes after them.", "values": {"net_doping_per_cm3": [1e+18, 1e+19, 1e+20, 1e+21], "seebeck_coefficient_microvolt_per_K": {"300 K": [-225, -78, -22, null], "600 K": [-316, -141, -45, null], "900 K": [-373, -189, -70, null]}, "seebeck_coefficient_with_scattering_by_density_of_states_microvolt_per_K": {"300 K": [-175, -43, -2, null], "600 K": [-258, -89, -5, null], "900 K": [-309, -127, -11, null]}, "seebeck_coefficient_by_axis_microvolt_per_K": {"a": {"300 K": [-226, -78, -23, null], "600 K": [-316, -141, -46, null], "900 K": [-374, -190, -72, null]}, "b": {"300 K": [-225, -78, -22, null], "600 K": [-316, -140, -44, null], "900 K": [-373, -188, -69, null]}, "c": {"300 K": [-225, -78, -22, null], "600 K": [-316, -141, -45, null], "900 K": [-373, -189, -70, null]}}, "conductivity_over_relaxation_time_1e18_per_ohm_m_s": {"300 K": [0.22, 2.0, 13, null], "600 K": [0.2, 1.8, 12, null], "900 K": [0.18, 1.7, 12, null]}, "conductivity_over_relaxation_time_by_axis_1e18_per_ohm_m_s": {"a": {"300 K": [0.23, 2.1, 13, null], "600 K": [0.21, 1.9, 13, null], "900 K": [0.19, 1.8, 13, null]}, "b": {"300 K": [0.21, 1.9, 12, null], "600 K": [0.19, 1.8, 12, null], "900 K": [0.18, 1.7, 11, null]}, "c": {"300 K": [0.22, 1.9, 12, null], "600 K": [0.2, 1.8, 12, null], "900 K": [0.18, 1.7, 12, null]}}, "undoped_seebeck_coefficient_microvolt_per_K": {"900 K": -493}, "undoped_seebeck_coefficient_with_scattering_by_density_of_states_microvolt_per_K": {"900 K": -739}, "undoped_seebeck_coefficient_by_axis_microvolt_per_K": {"a": {"900 K": -480}, "b": {"900 K": -510}, "c": {"900 K": -491}}, "undoped_conductivity_over_relaxation_time_1e18_per_ohm_m_s": {"900 K": 0.0012}, "undoped_conductivity_over_relaxation_time_by_axis_1e18_per_ohm_m_s": {"a": {"900 K": 0.0013}, "b": {"900 K": 0.0012}, "c": {"900 K": 0.0012}}, "undoped_carriers_of_each_sign_per_cm3": {"900 K": 5500000000000000.0}, "fermi_level_above_the_conduction_band_bottom_eV": {"300 K": [0.01, 0.13, 0.47, null], "600 K": [-0.06, 0.11, 0.46, null], "900 K": [-0.14, 0.07, 0.45, null]}, "conductivity_mass_in_electron_masses": {"300 K": [0.13, 0.14, 0.22, null], "600 K": [0.14, 0.15, 0.23, null], "900 K": [0.15, 0.16, 0.23, null]}, "seebeck_mass_in_electron_masses": {"300 K": [0.12, 0.13, 0.16, null], "600 K": [0.12, 0.13, 0.16, null], "900 K": [0.13, 0.14, 0.17, null]}, "highest_power_factor_over_relaxation_time_1e10_W_per_m_K2_s": {"300 K": 1.3, "600 K": 3.7, "900 K": 6.6}, "doping_at_that_power_factor_per_cm3": {"300 K": 4e+18, "600 K": 1e+19, "900 K": 2e+19}, "seebeck_coefficient_at_that_power_factor_microvolt_per_K": {"300 K": -134, "600 K": -136, "900 K": -134}, "gap_of_these_bands_eV": 1.33}, "structure": {"cell": {"a": 4.596, "b": 9.184, "c": 12.992}, "sites": [["Mg", "2a", 0, 0, 0], ["Cd", "2a", 0, 0, 0.498], ["Cd", "4e", 0.5, 0.2488, 0.249], ["Te", "2b", 0.5, 0, 0.1212], ["Te", "2b", 0.5, 0, 0.6239], ["Te", "4d", 0, 0.247, 0.8752]], "relaxed_in": "r²SCAN+rVV10", "starting_structure": "a calculated one, made by putting other elements into a structure from the Materials Project or the Crystallography Open Database and relaxing it with the learned potential PET-OMat"}, "ground_state": {"method": "r²SCAN+rVV10", "program": "dft", "energy_above_hull_meV_per_atom": 2, "magnetic_order": "none"}, "notes_on_the_results": {"notes": ["The bands have a gap of 1.33 eV, against a gap of 1.58 eV without spin–orbit coupling.", "Within 0.3 eV of their bottom, the conduction bands have minima at Γ (one valley).", "The undoped values hang on the gap, and the coefficient above all on the assumption that electrons and holes have the same relaxation time. At 900 K they hold only for a perfect crystal, since a real one's defects can outnumber so few carriers. At 300 and 600 K the gap is too wide for the sums to give them.", "A null Seebeck coefficient at one doping is where the Fermi level would lie over 0.5 eV beyond the gap, which wasn't calculated."], "on_the_method": {"known_error": "In our only tests with gaps over 1 eV in r²SCAN, on three oxides and TiCoSb, whose gaps reach 2.2 eV, it fell short of all 14 measured coefficients, typically by a third."}}, "run_times": {"this_property": ["r²SCAN single point, 2 runs (8 atoms): 6 s (32 k-points) and 13 s (128 k-points) on 4 vCPUs (AMD EPYC).", "r²SCAN single point with band energies, 2 runs (8 atoms, 32 k-points): 6 s (bands at 10 k-points) and 23 s (bands at 63 k-points) on 4 vCPUs (Intel Xeon 6975P-C).", "r²SCAN+SOC single point with band energies, 4 runs (8 atoms, 32 k-points): from 16 s (bands at 33 k-points) to 33 s (bands at 84 k-points) on 16 vCPUs (AMD EPYC), summing to 95 s.", "BoltzTraP2, band interpolation and Boltzmann transport (8 atoms, 16 bands, 170 irreducible k-points): 12 s on 4 vCPUs (AMD EPYC).", "BoltzTraP2, band interpolation and search for valleys (8 atoms, 16 bands, 170 irreducible k-points): 7 s on 4 vCPUs (AMD EPYC).", "Together these used 30 vCPU-minutes."]}}